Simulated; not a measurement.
{"formula": "Li2Ti2CoIrGe2", "space_group": "P-4m2", "property": "band gap", "method": {"name": "HSE06, without phonons or spin–orbit coupling, but for the values that name the coupling", "program": "dft", "known_error": "In our tests on eight compounds of Cr, Fe, Co or Ni without moments, HSE06's gap was always wider than the measured one, by 0.5 to 2.3 eV, about as much as it lay above plain r²SCAN's."}, "notes": ["In our tests on eight semiconductors of Ru or Ir, HSE06's gaps were 0.3 eV wider than measured on average, and r²SCAN's were the nearer in six.", "HSE06's band edges were sought on its k-mesh, at points where the ground state's bands lie at or near their edges, and where its own levels pointed to a narrower gap. So a place that symmetry doesn't fix is usually taken from those bands, and is only rough.", "The change that spin–orbit coupling makes to the gap is from HSE06 made self-consistent with it.", "Coordinates of k are in the reciprocal axes of the conventional cell.", "The remaining notes are on the crystal's structure and ground state.", "r²SCAN puts the magnetic metals Cr, Fe and Co too low in energy beside many of their compounds, so one that has been made can seem unstable, most of all where that element is among its competing phases."], "structure": {"cell": {"a": 4.172, "c": 5.958}, "sites": [["Li", "1a", 0, 0, 0], ["Li", "1c", 0.5, 0.5, 0.5], ["Ti", "2g", 0, 0.5, 0.2393], ["Co", "1b", 0.5, 0.5, 0], ["Ir", "1d", 0, 0, 0.5], ["Ge", "2g", 0, 0.5, 0.7622]], "relaxed_in": "r²SCAN", "starting_structure": "a calculated one from the Open Quantum Materials Database"}, "values": {"band_gap_eV": 1.62, "gap_type": "indirect", "valence_top_at": "R", "conduction_bottom_at": "near k = (0.43, 0.43, 0)", "least_direct_gap_eV": 2.04, "least_direct_gap_at": "near k = (0.26, 0.26, 0)", "band_gap_with_spin_orbit_eV": 1.59, "least_direct_gap_with_spin_orbit_eV": 2.0}, "ground_state": {"method": "r²SCAN", "program": "dft", "energy_above_hull_meV_per_atom": 7, "band_gap_eV": 1.21, "band_gap_with_spin_orbit_eV": 1.19, "magnetic_order": "none"}, "run_times": {"this_property": ["HSE06 single point with band energies, 2 runs (8 atoms): 6 s (32 k-points, bands at 1 k-point) and 13 s (245 k-points, bands at 8 k-points) on 16 vCPUs.", "HSE06+SOC single point with band energies (8 atoms, 32 k-points, bands at 1 k-point): 57 s on 16 vCPUs (Intel Xeon).", "Together these used 20 vCPU-minutes."]}}